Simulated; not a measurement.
{"material": "amorphous Al₄₆K₂₅Si₁₆Sr₁₃ oxide", "nominal_atomic_percent": {"Al": 20.31, "K": 11.04, "O": 55.85, "Si": 7.06, "Sr": 5.74}, "how_its_cells_were_made": "The learned potential PET-MAD-S 1.6 cooled 6 melts of about 101 atoms (starting temperature 3500 to 4200 K) at 77 to 91 K/ps, with its pressure corrected to DFT's, to 45% of their starting temperature, and then to 300 K in a few ps. VASP, in r²SCAN+rVV10 without spin, then relaxed each glass's atoms and volume at 0 K. Springs kept the hot anions from pairing. So fast a quench leaves more disorder than a real glass has, and the composition may really crystallise or unmix.", "cell": "Number 5 of 6. One cell's values scatter about the glass's.", "atoms_in_the_cell": {"Al": 21, "K": 11, "O": 57, "Si": 7, "Sr": 6}, "structure": {"method": "A learned potential's quench, last relaxed in r²SCAN+rVV10 by our DFT code.", "cubic_cell_side_angstrom": 11.811, "positions_angstrom": {"Al": [[1.86, 10.55, 2.65], [3.41, 9.72, 9.85], [8.04, 6.3, 2.34], [8.88, 9.35, 3.63], [1.16, 3.8, 5.28], [4.52, 8.83, 7.24], [11.74, 10.38, 4.94], [6.35, 4.66, 8.9], [1.43, 1.58, 7.83], [11.39, 1.95, 0.53], [1.83, 3.16, 10.57], [4.62, 3.68, 10.28], [1.81, 10.25, 7.48], [6.13, 1.83, 8.49], [10.73, 4.18, 9.54], [10.35, 1.06, 9.43], [3.77, 0.94, 8.87], [10.37, 5.04, 0.46], [8.95, 3.05, 7.6], [7.33, 8.52, 1.32], [8.42, 11.76, 7.93]], "K": [[6.3, 10.5, 10.46], [7.86, 2.62, 11.6], [5.02, 8.45, 3.62], [4.47, 6.51, 0.01], [11.57, 7.95, 2.21], [8.81, 0.79, 4.71], [4.44, 0.12, 5.18], [10.1, 8.76, 7.37], [4.43, 0.48, 0.99], [2.11, 4.83, 2.0], [1.1, 6.78, 9.6]], "O": [[7.43, 9.18, 4.57], [2.35, 5.05, 5.06], [3.44, 9.92, 2.16], [6.39, 0.36, 3.26], [5.0, 7.18, 6.83], [6.82, 5.69, 5.89], [1.28, 9.91, 1.01], [11.65, 0.3, 4.56], [1.25, 2.11, 0.03], [7.21, 3.26, 8.24], [3.71, 11.45, 10.08], [0.35, 10.04, 6.59], [11.25, 1.42, 2.21], [6.91, 0.34, 8.64], [2.48, 0.11, 7.62], [1.66, 2.78, 6.6], [6.18, 4.56, 10.66], [1.19, 9.62, 3.94], [8.03, 8.72, 11.57], [10.33, 9.44, 4.52], [10.78, 0.76, 11.19], [8.57, 3.64, 5.86], [0.08, 0.98, 8.67], [8.75, 5.43, 1.04], [3.43, 8.97, 11.42], [5.59, 9.88, 6.3], [9.41, 6.15, 5.99], [6.55, 6.96, 1.63], [8.67, 10.77, 2.57], [9.68, 2.73, 9.43], [1.88, 0.46, 2.88], [11.39, 4.58, 5.4], [10.23, 4.48, 7.81], [2.92, 9.13, 6.65], [9.21, 1.36, 7.28], [9.44, 11.34, 9.3], [3.22, 4.05, 11.2], [0.61, 4.11, 9.81], [8.29, 5.26, 3.75], [11.46, 5.48, 1.72], [2.46, 2.1, 9.26], [7.02, 6.18, 8.46], [5.11, 2.01, 9.97], [11.79, 6.61, 7.13], [0.85, 2.75, 3.88], [4.68, 9.0, 8.94], [8.22, 10.62, 6.63], [2.48, 7.45, 1.55], [10.21, 5.53, 10.56], [4.65, 4.44, 8.64], [4.72, 1.64, 7.46], [10.34, 3.3, 0.52], [6.36, 9.87, 1.82], [7.46, 8.17, 6.97], [7.34, 0.22, 0.7], [8.72, 7.99, 2.47], [1.78, 9.66, 9.17]], "Si": [[7.16, 9.54, 6.1], [7.13, 11.31, 2.15], [2.69, 8.94, 1.04], [0.53, 1.21, 3.41], [10.78, 5.49, 6.61], [8.27, 5.14, 5.36], [6.55, 6.83, 7.04]], "Sr": [[9.29, 10.81, 11.8], [3.93, 3.88, 6.52], [1.22, 11.64, 10.66], [10.44, 3.85, 3.12], [7.95, 6.49, 10.81], [1.59, 7.47, 5.48]]}}, "density": {"method": "The volume that VASP's r²SCAN+rVV10 gave after the learned potential's quench.", "known_error": "It was 4% from the measured density (root mean square) in 45 oxide glasses and dense films.", "g_per_cm3": 2.65}, "thermal_conductivity": {"method": "Calculated by the harmonic theory of Allen and Feldman, in r²SCAN+rVV10 without spin, by our plane-wave PAW DFT code. That relaxed the cell's atoms again at its volume, to 0.003 eV/Å, and found its force constants by perturbation theory, at 500 eV and Γ. They were interpolated to 4×4×4 wavevectors, with the long-ranged forces of the Born charges. A mode's diffusivity sums its couplings to the others by the heat flux, and we gave that sum's delta function a Gaussian's standard deviation of 1.2 meV, which is four spacings of the lower half of the modes. The modes have Bose–Einstein statistics, and the structure is frozen at every temperature. Anharmonicity, the long free paths of sound waves, any electrons' heat and a film's interfaces are left out.", "known_error": "It usually reads low, and it failed its check on films. For about 55 bulk oxide glasses at room temperature, it gave a median 0.8 of the measured value, and 0.65 to 1.1 for eight in ten. About a quarter of those were measured as diffusivities, which we multiplied by our own heat capacities. For 19 oxide and nitride films the median was 0.8 too, but that range was 0.5 to 1.6, and it predicted the changes between one laboratory's films no better than assuming none. In–Zn and In–Ga–Zn oxides read 0.45 to 0.75, and no oxide of Hf or Zr could be checked. Other temperatures are nearly unchecked, and the cold values can be much lower still, as Si₃N₄'s was at 100 K.", "at_300_k_w_per_m_k": 0.63, "along_x_y_and_z_at_300_k_w_per_m_k": [0.626, 0.617, 0.648], "by_temperature_w_per_m_k": {"100 K": 0.355, "150 K": 0.465, "200 K": 0.539, "250 K": 0.592, "300 K": 0.63, "400 K": 0.681, "500 K": 0.711, "600 K": 0.729}}, "dielectric_response": {"method": "Perturbation theory in r²SCAN+rVV10 by our DFT code, on a shifted 2×2×2 mesh, with the ions' part from the harmonic modes at Γ. One soft mode can dominate that part in a cell.", "known_error": "These weren't themselves checked against measurements. In 356 oxide cells both constants were a median 2% above those of a method in VASP, whose static constant erred by about 25% against measured oxides. That one was 1.6 to 1.8 times too high for five of nine films with much La or Zr, and only 0.4 to 0.6 of the four highest measured constants, those of Nb₂O₅, SrTa₂O₆, LaLuO₃ and a bismuth borate.", "electronic_dielectric_constant": 2.37, "static_dielectric_constant": 7.28, "mean_born_charges_e": {"Al": 2.4, "K": 1.17, "O": -1.71, "Si": 2.87, "Sr": 2.31}}, "run_times": ["r²SCAN+rVV10 relaxation, perturbation theory with a field and Allen–Feldman sums in our DFT code (102 atoms): 503 s on 16 vCPUs (AMD EPYC)."]}